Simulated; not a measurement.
{"formula": "Ca2Zn2In3", "space_group": "Cmcm", "property": "plasma frequency and Fermi velocity", "method": {"name": "r²SCAN", "program": "The DFT code and BoltzTraP2 26.3.1", "known_error": "In our tests on 28 metals, its plasma frequencies missed the measured ones by 13% in the median and were mostly too high, most of all in the magnets Fe and FeSn, at 1.7 and 2.6 times the measured."}, "notes": ["BoltzTraP2 interpolated the bands from 5313 irreducible k-points. The sums over the Fermi surface are at 300 K, without spin–orbit coupling. The plasma frequency is Drude's, unscreened. All electrons are taken to have one mean free path λ, which isn't calculated. Correlations that make electrons heavier are left out."], "values": {"plasma_frequency_eV": 3.77, "rms_fermi_velocity_1e5_m_per_s": 5.51, "resistivity_times_mean_free_path_1e-16_ohm_m2": 20.9, "lowest_plasma_frequency_eV": 2.78, "highest_plasma_frequency_eV": 4.65, "resistivity_times_mean_free_path_along_best_axis_1e-16_ohm_m2": 14.1, "resistivity_times_mean_free_path_along_worst_axis_1e-16_ohm_m2": 31.9}, "structure": {"cell": {"a": 4.563, "b": 20.145, "c": 7.525}, "sites": [["Ca", "4c", 0, 0.0529, 0.25], ["Ca", "4c", 0, 0.8374, 0.25], ["Zn", "8f", 0, 0.313, 0.5693], ["In", "4c", 0, 0.2244, 0.25], ["In", "8f", 0, 0.4353, 0.0658]], "relaxed_in": "r²SCAN", "starting_structure": "a calculated one from the Alexandria database"}, "ground_state": {"method": "r²SCAN", "program": "dft", "energy_above_hull_meV_per_atom": 115, "magnetic_order": "none"}, "notes_on_the_results": {"notes": ["The plasma frequency is 4.65 eV along a, 3.62 along b and 2.78 along c, with a root mean square of 3.77. On their own k-mesh, these sums have 0.44 states per eV and atom at the Fermi level.", "The resistivity times λ is 14.1 × 10⁻¹⁶ Ω m² along a, 24.2 along b and 31.9 along c, with a harmonic mean of 20.9."]}, "run_times": {"this_property": ["r²SCAN single point with band energies, 13 runs (14 atoms, 162 k-points): from 12 s (bands at 51 k-points) to 91 s (bands at 1,771 k-points) on 16 vCPUs, summing to 8.9 min.", "BoltzTraP2, band interpolation and Boltzmann transport, 5 runs (14 atoms): from 3 s (8 bands, 51 irreducible k-points) to 20 s (9 bands, 1,900 irreducible k-points) on 4 vCPUs (AMD EPYC), summing to 39 s.", "BoltzTraP2, band interpolation and Boltzmann transport (14 atoms, 9 bands, 5,313 irreducible k-points): 83 s on 32 vCPUs (AMD EPYC).", "Together these used 3.1 vCPU-hours."]}}